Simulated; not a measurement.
{"what": "Modifying a surface, as before an etch: added HF, on Ge(100)-(2×1), with one H on each dimer atom", "coverage": "6 HF molecules in the cell, which is 4.7 per nm², or 3/4 for each (1×1) cell of the unreconstructed face", "series": "The coverage changes, through 1, 2, 3, 4 and 6 in the cell.", "method": "Plane-wave PAW DFT in our DFT code, with a smooth cutoff centred on 570 eV, a Γ-centred 3×3 mesh, a dipole correction, and Gaussian smearing of 0.02 eV, extrapolated to zero. Slabs and gases were relaxed in r²SCAN+rVV10. RPBE, rev-vdW-DF2 and HSE06 are single points on the r²SCAN+rVV10 structures and lattice, and of those only rev-vdW-DF2 has dispersion. The cell keeps the untreated lattice, so a modified layer can be strained. Energies have no zero-point, thermal or spin–orbit terms, and none is a barrier. Each slab's energy had a search for lower electronic states, spin-polarised ones included (a lighter one in HSE06). Each gas is the lowest of a few shapes, in each functional's own lowest spin, which needn't be the measured ground state.", "starting_surface": "Ge₅₆H₂₄, over 128.0 Å². The slab was cut from the bulk crystal, with 7 atomic layers and an H-capped back. The lowest 2 layers and their H are held.", "search": "Basin hopping with short anneals, on the learned potentials PET-MAD-XS and PET-MAD-S (1.6), which have no spin, tried 11,615 structures, with the added atoms on the surface, in its bonds and beneath it. From the lowest, 400 more were tried on another learned potential. The lowest structures on like materials, at a lower coverage (repeated at other sites), at a neighbouring coverage (after a further search), with other added elements and at a lower coverage (with whole molecules added) were also tried here, first on a learned potential. The structure shown was missed by this coverage's own search, and found by a further search from a neighbouring coverage's lowest. The surface's own atoms could move, but none was added or lost. A structure didn't count if a molecule had come off (but for a hydride that hydrogen bonds hold), if two like added atoms had bonded, if one lay among the held atoms, or if it stood over 6 Å above the starting top. DFT calculated 26 of them and relaxed 26, with PET-MAD-S choosing the optimiser's steps. The lowest in this cell needn't be the real surface's form, nor one that it can reach.", "known_errors": "This kind's check against measurements passed for structures, and missed for energies and levels. In r²SCAN+rVV10, 25 bond lengths of adatoms on metals, Si and Ge were off by a mean 1.3% (0.03 Å), and the commonest site was right in all 30 layers, though for I on Ni(100) the lowest structure was a rebuilt one, and not the measured overlayer. It overbound H, O, Cl and I on metals by a mean 12% of the bond to the free atom (0.41 eV in 14 cases, against a mark of 8%), and by 28% in the four with a halogen. On those 14, rev-vdW-DF2 erred by 12% and RPBE by 5%. They take the lowest calculated coverage, which can be below the measured one. In r²SCAN+rVV10, eight changes of a work function, ionisation energy or electron affinity were off by a mean 38% (0.51 eV, against a mark of 25%), and 11 of 12 measured signs were right. The largest error was 87% (2.6 eV), for O on diamond, where the search found a rebuilt layer that the real surface needn't have. No binding energy was checked on a semiconductor. Against nine measured enthalpies of reactions among main-group gases, the bare electronic energies were off by a mean 2% (0.16 eV) in r²SCAN+rVV10, 8% in RPBE, 5% in rev-vdW-DF2 and 2% in HSE06. Against four of tungsten's fluorides, which also lack spin–orbit coupling, r²SCAN+rVV10 overbound by a mean 7% (0.9 eV). Removal energies haven't been checked against measurements, and aren't etch rates. They can jump by several eV between coverages, with how well the hole heals. Of about 1,600 whose remaining atoms another calculation also reached, a fifth were over 10% lower with the rest in its lowest known form. RPBE's removal energies can be far below the others'. In one test each on Si, TiN and HfO₂, relaxing the slabs in RPBE at its own volume raised them by 1, 5 and 19% (up to 0.65 eV), which closed under a fifth of that difference. A second search, twice as hard and from another seed, ended over 0.05 eV a cell above or below the first in 3 of 78 plain overlayers, and in 33 of 76 rebuilt layers. Those 33 differed by a median 3% of the mean reaction energy (0.04 eV), and four by over 10%. On the same structures and one k-point, VASP differed from our DFT code by a mean 0.7% in both 173 reaction energies (0.01 eV) and 100 removal energies (0.03 eV). Lower structures can still have been missed. A rebuilt layer's shift of levels depends on the structure that its search ended in, which all the methods share. In 76 such layers a second search moved it by a mean 22% (0.24 eV) in r²SCAN+rVV10, and by up to 2 eV, with a change of sign. It moved 78 plain overlayers' shifts by a mean 4%, and seven of those by 0.05 to 0.5 eV.", "lowest_structure_in_r²SCAN+rVV10": "Back bonds broken in the cell: 2. Added atoms that lie beneath a neighbour, other than H on N, O or a halogen: 0. Still whole: 4 of the 6 HF.", "reaction_energies_eV (negative is downhill)": [{"reaction": "HF(g) → HF(surface, split or whole)", "mean_from_the_starting_surface": {"r²SCAN+rVV10": -0.5, "RPBE": -0.19, "rev-vdW-DF2": -0.43, "HSE06": -0.32}, "methods_on_its_sign": "they agree", "mean_from_4_to_6_in_the_cell": {"r²SCAN+rVV10": -0.5, "RPBE": -0.25, "rev-vdW-DF2": -0.45, "HSE06": -0.38}}], "taking_off_an_atom": {"about": "The energy to take one atom of the surface into the gas, alone or with ligands from within 5 Å. PET-MAD-S ranked up to 12 unlike atoms that have enough within that reach, mostly with only their own and the nearest others, and DFT relaxed what the easiest of those left behind. That had no further search, so each value is an upper bound on its reaction's energy in this cell. A lone atom was taken from a modified site. Bonds and moves are net changes, since a like atom can drop into the hole. Only these products were tried.", "from_the_starting_surface": [{"leaves_as": "GeH(g)", "its_unpaired_electrons_in_r²SCAN+rVV10": 1, "energy_eV": {"r²SCAN+rVV10": 5.78, "RPBE": 4.53, "rev-vdW-DF2": 5.07, "HSE06": 5.62}, "methods_on_the_sign": "they agree", "bonds_cut": {"Ge–Ge": 3}, "its_ligands": "It had 1 of its 1 ligand already.", "atoms_tried": 3, "largest_move_of_the_rest_Å": 1.47, "with_the_rest_in_its_lowest_known_form": {"about": "Another calculation reached a lower structure of the remaining atoms, by taking GeI off the surface with H replaced by I (1 in the cell). Getting there from this one may take several hops, which weren't calculated.", "energy_eV": {"r²SCAN+rVV10": 5.58, "RPBE": 4.3, "rev-vdW-DF2": 4.84, "HSE06": 5.41}}}], "gave_no_value": ["GeF₂", "GeF₄"]}, "the_modified_layer": {"about": "All in r²SCAN+rVV10, as means over each group. For the surface's own atoms, two numbers are the values before and after the modification. Bonds are judged by distance. A back bond joins two of the starting surface's atoms, other than H and terminal groups, and counts as broken once it's 25% longer or another atom has gone into it. ICOHP (more negative for a stronger covalent bond, and not a bond energy) and the bond order ICOBI come from our DFT code's own, still provisional projection, and compare only between bonds of the same elements. Bader's charges are left out where their basins are in doubt. Löwdin's depend on the projection, and show only trends. The starting surface already has atoms like the added ones, so which count as added, here and in the structure, goes only by matching their places, and differs from the net change. That also counts any contact that has only slipped across our limit for a bond, with hardly a move.", "added_atoms": [{"atoms": "4 F, bonded to 1 H", "height_over_those_Å": 0.14, "Bader_charge_e": -0.78, "Löwdin_charge_e": -0.45, "F–H": {"length_Å": 0.959, "ICOHP_eV": -8.92, "ICOBI": 0.61}}, {"atoms": "2 F, bonded to 1 Ge", "height_over_those_Å": 1.15, "Bader_charge_e": -0.74, "Löwdin_charge_e": -0.47, "F–Ge": {"length_Å": 1.783, "range_Å": [1.74, 1.82], "ICOHP_eV": -6.33, "ICOBI": 0.61}}, {"atoms": "3 H, bonded to 1 F", "height_over_those_Å": 0.05, "Bader_charge_e": 0.76, "Löwdin_charge_e": 0.49, "H–F": {"length_Å": 0.956, "ICOHP_eV": -8.97, "ICOBI": 0.62}}, {"atoms": "3 H, bonded to 1 Ge", "height_over_those_Å": 0.55, "Bader_charge_e": -0.31, "Löwdin_charge_e": -0.03, "H–Ge": {"length_Å": 1.536, "ICOHP_eV": -5.95, "ICOBI": 0.94}}], "net_change_in_the_count_of_H_atoms, by_their_bonds_to_atoms_other_than_H": {"H on F": 4, "H on Ge": 2}, "lowest_and_highest_added_atom_over_the_starting_top_Å": [-0.87, 2.37], "mean_distance_to_the_nearest_like_added_atom_Å": {"F": 2.5, "H": 2.98}, "the_surface's_atoms": [{"atoms": "1 Ge, bonded to 2 F of the added atoms", "rise_Å": -0.08, "Bader_charge_e": [0.31, 1.14], "change_of_Löwdin_charge_e": 0.89, "back_bonds_an_atom": {"before": 3.0, "kept": 2.0, "broken": 1.0}, "kept_back_bonds": {"to": "Ge", "length_Å": [2.447, 2.436], "ICOHP_eV": [-5.22, -5.52], "ICOBI": [0.906, 0.861]}}, {"atoms": "3 Ge, bonded to 1 H of the added atoms", "rise_Å": 0.14, "Bader_charge_e": [0.31, 0.64], "change_of_Löwdin_charge_e": 0.08, "back_bonds_an_atom": {"before": 3.0, "kept": 2.0, "broken": 1.0}, "kept_back_bonds": {"to": "Ge", "length_Å": [2.447, 2.433], "ICOHP_eV": [-5.22, -5.29], "ICOBI": [0.906, 0.919]}}], "broken_back_bonds_in_the_cell": 2, "held_by_hydrogen_bonds_alone": {"HF": 4}}, "levels_eV": {"about": "The edges are the highest filled and lowest empty levels on the mesh, from the vacuum over the top face. The whole slab's are often states of its untreated back, so the upper half's take only levels with a third or more of their weight above about the starting slab's middle, and can jump by 1 eV or more as a level crosses that share. They are a thin slab's, which may be surface states, and aren't the bulk's ionisation energy or electron affinity.", "edges": {"r²SCAN+rVV10": {"before": {"whole_slab": [-4.92, -3.54], "upper_half": [-4.92, -3.54]}, "after": {"whole_slab": [-5.59, -4.02], "upper_half": [-5.59, -4.02]}}, "HSE06": {"before": {"whole_slab": [-5.09, -3.35], "upper_half": [-5.09, -3.35]}, "after": {"whole_slab": [-5.79, -3.87], "upper_half": [-5.79, -3.87]}}}, "rise_of_the_vacuum_level_over_the_held_atoms'_potential": {"r²SCAN+rVV10": 0.7, "RPBE": 0.65, "rev-vdW-DF2": 0.66, "HSE06": 0.72}}, "other_structures": {"others_that_r²SCAN+rVV10_relaxed_to_within_0.01_to_0.2_eV_a_cell": 3, "some_with_other_sites_or_bonds (which needn't be the next lowest)": [{"r²SCAN+rVV10_energy_above_this_one_eV_a_cell": 0.67, "added_atoms": "6 F bonded to 1 Ge; 6 H bonded to 1 Ge. Broken bonds of the surface's own: 8. New ones: 2."}, {"r²SCAN+rVV10_energy_above_this_one_eV_a_cell": 0.86, "added_atoms": "6 H bonded to 1 Ge; 4 F bonded to 2 Ge; 2 F bonded to 1 Ge. Broken bonds of the surface's own: 6."}]}, "structure": {"about": "Relaxed in r²SCAN+rVV10, in Cartesian Å, and without its 56 deepest atoms.", "cell": [[11.313, 0.0, 0.0], [0.0, 11.313, 0.0], [0.0, 0.0, 30.0]], "added": ["F 4.26 7.16 15.08", "H 3.34 7.02 14.87", "F 1.87 6.74 14.54", "H 1.33 7.49 14.26", "H 5.16 8.00 14.09", "F 0.45 8.62 13.84", "F 5.69 8.48 13.47", "F 10.67 0.63 12.65", "H 3.97 1.76 12.03", "F 1.14 10.09 12.02", "H 10.22 6.78 11.99", "H 7.26 3.99 11.84"], "others": ["H 0.74 9.22 13.14", "H 8.39 8.65 12.73", "H 5.81 11.20 12.72", "H 3.02 8.32 12.70", "H 5.48 5.76 12.70", "H 8.96 2.36 12.63", "H 2.22 3.45 12.56", "H 0.57 5.04 12.56", "Ge 2.98 2.77 11.42", "Ge 11.21 5.77 11.40", "Ge 8.32 2.97 11.38", "Ge 7.93 9.01 11.32", "Ge 6.18 10.80 11.29", "Ge 5.13 6.17 11.27", "Ge 3.37 7.94 11.26", "Ge 0.02 11.27 11.18", "Ge 9.89 4.25 10.03", "Ge 1.46 7.02 10.02", "Ge 6.99 7.15 10.02", "Ge 4.34 9.81 10.02", "Ge 7.11 1.36 10.01", "Ge 4.22 4.29 9.99", "Ge 1.49 1.48 9.99", "Ge 9.77 9.86 9.96"]}, "run_times": ["r²SCAN+rVV10 relaxation of the starting surface in our DFT code, with other functionals' single points (80 atoms): 1,788 s on 16 vCPUs (Intel Xeon).", "r²SCAN+rVV10 relaxations of a gas in our DFT code, with other functionals' single points, 2 runs (2 atoms): 582 to 1,851 s each on 8 vCPUs (AMD EPYC).", "relaxations with the treatment undone, on the learned potential PET-MAD-S (1.6): 20 s on 16 vCPUs (AMD EPYC 9755).", "r²SCAN+rVV10 relaxations of the surfaces that products leave behind, in our DFT code, with other functionals' single points, 2 runs (78 to 87 atoms): 3,672 to 8,204 s each on 16 vCPUs (Intel Xeon, Intel Xeon 6975P-C).", "HSE06 single points in our DFT code, from r²SCAN+rVV10's states, 2 runs (80 to 92 atoms): 80 to 100 s each on one H100.", "a look for atoms to remove, on the learned potential PET-MAD-S (1.6), 2 runs: 40 to 117 s each on 16 vCPUs (AMD EPYC 9755, Intel Xeon).", "basin hopping on the learned potentials PET-MAD-XS and PET-MAD-S (1.6), 3 runs (92 atoms): 1,336 to 3,302 s each on 16 vCPUs (AMD EPYC, Intel Xeon).", "random changes to structures, with no calculation, 2 runs: 5 to 6 s each on 4 vCPUs (AMD EPYC).", "relaxations with a learned potential, and not DFT, 7 runs (92 atoms): 1 to 39 s each on one shared H100.", "r²SCAN+rVV10 relaxations of a coverage's candidates in our DFT code, with other functionals' single points, 3 runs (92 atoms): 2,649 to 5,570 s each on 16 vCPUs (AMD EPYC, AMD EPYC 9755, Intel Xeon 6975P-C)."]}